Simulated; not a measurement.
{"formula": "SrLa2In9", "space_group": "P4/mmm", "property": "orbital make-up of the electronic states", "method": {"name": "r²SCAN, with Löwdin's projections of the states", "program": "our DFT code", "known_error": "In our tests on 61 crystals, our DFT code and VASP agreed within 0.05 eV on a centre and 1 point on a share nine times in ten, but another choice of orbitals often changes a share by 10 to 60% of itself, and typically moves a centre by 0.1 eV, or by 0.3 for an early metal's d and 0.7 for a metal's p."}, "notes": ["Our DFT code projects the states on free atoms' orbitals, made orthogonal by Löwdin's method, and our own script averages over energy, so counts and shares are approximate.", "A shell's centre is the mean energy of the middle 80% of its filled states, over all its element's atoms, and its marks are the means around their 10% and 90% points. Its count includes its share of the bonds, so a formally empty shell has one too.", "Energies are from the Fermi level, and states are counted down to −12 eV, or −17 for La 5d, In 5s and In 5p. A shell may have gaps between its marks, so its centre is a mean and needn't be a level. Weight in a distant band can pull a mark far out, and the centre too.", "Densities of states are of both spins, and are converged to about 5%, except beside narrow peaks and in dips. Those at the Fermi level are averaged over about 0.1 eV, so beside a steep edge they take in its tail.", "The rest of the states lies in shells that aren't named, such as most elements' outer s, or in no orbital, as between the atoms. Most metals' empty p shells aren't projected on, so their neighbours' counts and shares take in part of that weight.", "The empty d shell of Sr is projected on for the shares, and not for the counts.", "The d shells of Sr and La are wide enough to take in part of the neighbours' states, so their weight in the filled states and at the Fermi level can be too high.", "The f shell of La is empty in the free atom, so its count is mixed in from other states, and its weight in the filled states and at the Fermi level depends much on the projection.", "These states are calculated without spin–orbit coupling, which would split In 5p."], "structure": {"cell": {"a": 4.777, "c": 14.375}, "sites": [["Sr", "1a", 0, 0, 0], ["La", "2g", 0, 0, 0.3354], ["In", "1c", 0.5, 0.5, 0], ["In", "2e", 0, 0.5, 0.5], ["In", "2h", 0.5, 0.5, 0.3343], ["In", "4i", 0, 0.5, 0.1682]], "relaxed_in": "r²SCAN", "starting_structure": "a calculated one from the Alexandria database"}, "values": {"filled_shells": {"La 5d": {"electrons_per_atom": 2.5, "centre_eV": -2.08, "lower_mark_eV": -5.6, "upper_mark_eV": -0.4}, "La 4f": {"electrons_per_atom": 0.1, "centre_eV": -1.19, "lower_mark_eV": -3.9, "upper_mark_eV": -0.1}, "In 5s": {"electrons_per_atom": 1.2, "centre_eV": -5.06, "lower_mark_eV": -7.5, "upper_mark_eV": -2.1}, "In 5p": {"electrons_per_atom": 1.9, "centre_eV": -2.42, "lower_mark_eV": -6.4, "upper_mark_eV": -0.5}}, "states_at_the_fermi_level_per_eV_per_atom": 0.55, "mean_states_per_eV_per_atom_in_ranges_from_the_fermi_level": {"−1.5 to 0 eV": 0.63, "−0.3 to 0 eV": 0.51, "0 to 0.3 eV": 0.53, "0 to 1.5 eV": 0.5}, "shares_at_the_fermi_level_percent": {"In 5p": 49, "La 5d": 21, "In 5s": 14, "Sr 4d": 8, "La 4f": 4, "the rest": 3}, "states_at_the_fermi_level_per_eV_per_atom_of_its_element": {"Sr 4d": 0.56, "La 5d": 0.67, "La 4f": 0.14, "In 5s": 0.1, "In 5p": 0.36}}, "ground_state": {"method": "r²SCAN", "program": "our DFT code", "energy_above_hull_meV_per_atom": 44, "magnetic_order": "none"}, "notes_on_the_results": {"notes": ["Within 1.5 eV of the Fermi level the density of states, per eV and atom and averaged over about 0.1 eV, is highest (0.84) at −1.35 eV. It stays above half of that from −1.88 to −0.58 eV, which reaches beyond those 1.5 eV. Within 1.5 eV of the Fermi level it is lowest (0.33) at +0.40 eV."]}, "run_times": {"this_property": ["Our DFT code, r²SCAN single point with density of states, 2 runs (12 atoms, 192 k-points, 980-point k-mesh for the density of states): 24 to 32 s each on 16 vCPUs (AMD EPYC).", "Of these, the runs added for the analysis of the shells (methods run: r²SCAN) used 6.4 vCPU-minutes.", "Of these, the runs added for the analysis of the Fermi level (methods run: r²SCAN) used 8.5 vCPU-minutes.", "A calculation may also rest on runs that weren't added for it."]}}